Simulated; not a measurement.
{"material": "amorphous SiO₂/largely crystalline HfO₂ with an oxide layer of 75% Ga and 25% Tl", "family": "dipole layers between amorphous silica and largely crystalline hafnia", "design": {"dopant": "Tl", "codopant": "Ga", "share": 75}, "added_cations_1e14_per_cm2": {"Ga": 5.44, "Tl": 1.81}, "method": "Learned potentials made this structure. NEP89 quenched the two films, and PET-MAD relaxed them, and then, with every mass set to 25 u, melted the middle of the stack at 5000 K, held it at 3200 K for 4.5 ps, cooled it to 1400 K in 9 ps and then to 100 K, and relaxed it. r²SCAN at 500 eV (PAW, Γ point, dipole correction) then relaxed it for up to 12 steps, towards 0.12 eV/Å. Atoms tagged 0 stayed where the potentials put them, and those tagged 2 moved as one body. The undoped stacks' and crystalline oxides' values were calculated beforehand in the DFT code, with the same PAW files. A threshold shift is the vacuum step of a blank, which is the same stack with a layer of HfO₂, less this stack's.", "check_against_measurements": "This method missed its check: for six elements, differences between mean shifts were 0.32 V off, where 0.25 was allowed and predicting no change gives 0.44. That supports a large change's direction, and not its size. The other quantities are unchecked. No measured shift was compared for Ga. No measured shift was compared for Tl.", "limits": "There is no silicon channel, gate metal or fixed charge, and the layer was put at the interface by hand. The potentials have no explicit long-range electrostatics. PET-MAD's energies favour large dipoles more than r²SCAN's do, so it probably exaggerates differences between layers. The slab's free faces can set its gap. The melt's height is fixed by an assumed volume for each oxide, which the added thickness mostly repeats.", "note": "This is one small glass. Its step scatters from glass to glass by 0.6 to 1.2 V, depending on the layer, so only the mean of many is a prediction. A state's shares are as the DFT code divides it among the atoms, and another division would give other shares.", "zero_of_the_shifts": "The blank only adds HfO₂ to HfO₂, which should shift nothing, yet its vacuum step lies 0.26 ± 0.05 V from that of the stack with no layer, for an unknown cause. So the zero of these shifts is unsure by about that much, and those from the blank were mostly more negative than the measured ones.", "threshold_shift_of_all_cells_V": {"mean": -0.435, "standard_error": 0.077, "cells": 125, "mean_from_the_stack_with_no_layer": -0.174}, "r2SCAN": {"vacuum_step_hafnia_less_silica_eV": -0.317, "slab_gap_eV": 4.37, "highest_filled_state_shares": {"O": 0.95, "Si": 0.0, "Hf": 0.04, "Ga": 0.01, "Tl": 0.0}, "lowest_empty_state_shares": {"O": 0.44, "Si": 0.02, "Hf": 0.38, "Ga": 0.04, "Tl": 0.11}, "threshold_shift_V": -0.457, "largest_force_left_eV_per_angstrom": 0.107, "dopants": {"Ga": {"effective_coordination_number": 4.2, "oxygen_bond_angstrom": 1.86, "share_of_its_oxygens_on_Si": 0.15, "share_of_its_oxygens_on_Hf": 0.75}, "Tl": {"effective_coordination_number": 3.7, "oxygen_bond_angstrom": 2.659, "share_of_its_oxygens_on_Si": 0.17, "share_of_its_oxygens_on_Hf": 0.67}}, "Si_O_Si_bridges": 46, "oxygens_on_one_Si": 4, "O_O_bonds": 0}, "structure_from_the_learned_potentials": {"cell_angstrom": [10.5, 10.5, 29.0], "elements": "O O O O O O Si O O O O Si O Si O O O O O O Si Si O O O Si O O Si Si O O Si O O O Si Si O O O Si O Si O Si O O O O O Si Si Si O O Si Si O Si O Si O Si O O O Si O O O Si O O O Hf O O O Hf Hf Hf O O O Hf Hf O O O O O O O O O O O Hf O O Hf O Hf O Hf O O Hf Hf O O Hf O O Hf Hf Hf O O O O O Hf Hf Hf O O O O O O Hf O O O Hf Hf O O Hf Hf O O O O O Ga O O Ga O Tl O Ga O Tl O O Ga Ga Ga", "tags": "100011010110110101000100011010111101001101001011100110001101101100100010121122221211212212122221111112212112212121122112222121111212211211122212111111111111111111", "positions_angstrom": [[0.156, 5.374, 12.601], [0.661, 9.747, 8.335], [6.392, 0.08, 6.07], [7.056, 6.276, 7.96], [9.122, 1.252, 12.027], [6.517, 4.515, 9.824], [3.548, 4.322, 8.582], [0.635, 0.246, 13.256], [1.014, 5.761, 5.712], [2.114, 8.712, 10.384], [2.715, 1.694, 14.611], [2.032, 4.522, 6.011], [3.5, 6.933, 11.86], [6.508, 9.515, 10.134], [0.21, 8.219, 6.217], [8.696, 2.273, 9.664], [8.786, 9.761, 7.06], [3.662, 5.424, 9.751], [6.623, 9.384, 8.484], [3.448, 2.837, 9.229], [7.683, 5.137, 8.89], [4.525, 0.004, 12.129], [4.848, 4.446, 7.612], [6.923, 8.059, 6.134], [3.56, 4.6, 5.359], [10.328, 5.944, 9.621], [4.964, 4.55, 11.973], [0.083, 6.417, 8.123], [1.637, 10.052, 9.608], [8.781, 2.547, 8.084], [7.148, 8.217, 10.929], [2.547, 4.42, 11.943], [2.532, 8.276, 11.88], [3.272, 9.507, 12.595], [0.452, 0.403, 5.956], [0.69, 2.732, 12.106], [10.4, 6.648, 6.513], [6.131, 1.59, 6.637], [0.633, 4.609, 10.131], [7.248, 5.71, 12.092], [1.228, 3.154, 5.562], [0.934, 4.248, 11.698], [7.602, 1.926, 7.196], [0.953, 1.858, 6.523], [0.162, 7.127, 10.648], [5.069, 4.354, 6.006], [8.762, 5.727, 9.911], [5.018, 9.755, 10.738], [4.019, 1.532, 12.053], [2.431, 1.623, 7.132], [10.278, 2.245, 7.577], [0.244, 1.15, 12.011], [7.986, 1.726, 11.01], [3.51, 1.493, 8.324], [5.62, 2.829, 5.685], [5.017, 1.381, 7.791], [7.417, 7.344, 12.316], [6.542, 4.425, 11.443], [8.871, 6.285, 6.027], [3.686, 5.419, 11.353], [0.836, 0.539, 10.621], [7.275, 6.494, 6.368], [7.142, 2.943, 11.749], [10.453, 6.98, 12.247], [2.263, 4.556, 7.623], [8.531, 4.134, 7.952], [7.198, 0.422, 10.546], [10.399, 9.663, 6.889], [6.222, 5.468, 5.613], [3.064, 0.186, 9.134], [1.231, 7.832, 12.8], [7.186, 9.444, 6.949], [9.58, 0.768, 18.016], [4.12, 10.19, 23.629], [0.012, 2.224, 15.315], [9.422, 7.711, 19.524], [9.357, 2.544, 21.627], [7.616, 7.75, 23.583], [7.622, 10.193, 23.632], [5.868, 3.791, 23.211], [5.83, 1.518, 19.202], [7.619, 1.133, 22.106], [3.721, 4.249, 19.958], [7.669, 1.293, 20.008], [4.118, 2.497, 23.578], [1.07, 0.089, 18.068], [4.123, 6.377, 22.105], [9.37, 0.013, 21.818], [5.073, 3.136, 17.997], [4.117, 4.94, 23.637], [0.455, 8.93, 19.14], [2.363, 2.537, 21.626], [0.623, 4.937, 23.641], [9.364, 7.791, 21.626], [5.872, 0.014, 21.814], [4.773, 7.727, 17.743], [0.674, 6.561, 19.992], [0.552, 3.695, 19.392], [2.485, 2.738, 19.441], [7.658, 6.587, 20.045], [0.36, 4.64, 16.354], [5.872, 9.042, 23.204], [5.865, 2.541, 21.623], [4.168, 5.254, 18.414], [7.618, 4.942, 23.641], [9.453, 2.229, 19.46], [2.763, 4.22, 14.646], [0.613, 2.495, 23.582], [9.366, 3.792, 23.216], [6.003, 7.845, 19.276], [5.871, 5.262, 21.821], [3.977, 1.377, 19.969], [7.619, 6.38, 22.111], [2.82, 9.519, 18.397], [4.167, 6.862, 19.978], [2.373, 9.039, 23.204], [0.623, 6.374, 22.109], [7.893, 10.217, 17.128], [1.935, 1.824, 17.622], [2.379, 7.786, 21.619], [7.612, 2.499, 23.584], [4.126, 7.748, 23.577], [9.371, 5.265, 21.829], [2.355, 7.91, 19.473], [4.119, 1.128, 22.104], [0.74, 5.261, 18.19], [6.453, 7.713, 13.524], [5.69, 9.956, 18.86], [0.807, 1.222, 19.944], [0.628, 7.745, 23.576], [6.823, 1.414, 17.292], [2.371, 5.259, 21.819], [9.37, 9.044, 23.209], [7.95, 8.692, 18.558], [9.012, 7.5, 12.717], [0.621, 10.186, 23.634], [3.86, 2.941, 13.545], [1.685, 3.138, 15.955], [8.366, 3.616, 18.61], [2.368, 0.011, 21.815], [0.618, 1.127, 22.108], [2.369, 3.791, 23.211], [8.949, 10.122, 15.523], [5.872, 7.79, 21.619], [2.57, 4.145, 17.654], [2.355, 6.539, 18.041], [9.379, 6.234, 18.108], [7.812, 5.285, 18.616], [5.369, 2.882, 14.76], [3.928, 8.966, 15.257], [4.65, 9.479, 17.226], [1.286, 10.147, 16.037], [2.375, 6.837, 15.241], [4.224, 0.699, 16.607], [5.698, 9.056, 14.485], [5.623, 10.433, 13.304], [8.714, 3.825, 15.278], [6.145, 5.81, 18.235], [6.36, 9.367, 16.156], [2.978, 0.04, 15.314], [5.354, 2.182, 16.41], [10.433, 0.434, 14.931]]}, "structure_after_r2SCAN": {"cell_angstrom": [10.5, 10.5, 29.0], "elements": "O O O O O O Si O O O O Si O Si O O O O O O Si Si O O O Si O O Si Si O O Si O O O Si Si O O O Si O Si O Si O O O O O Si Si Si O O Si Si O Si O Si O Si O O O Si O O O Si O O O Hf O O O Hf Hf Hf O O O Hf Hf O O O O O O O O O O O Hf O O Hf O Hf O Hf O O Hf Hf O O Hf O O Hf Hf Hf O O O O O Hf Hf Hf O O O O O O Hf O O O Hf Hf O O Hf Hf O O O O O Ga O O Ga O Tl O Ga O Tl O O Ga Ga Ga", "tags": "100011010110110101000100011010111101001101001011100110001101101100100010121122221211212212122221111112212112212121122112222121111212211211122212111111111111111111", "positions_angstrom": [[0.191, 5.345, 12.597], [0.661, 9.747, 8.335], [6.392, 0.08, 6.07], [7.056, 6.276, 7.96], [9.153, 1.225, 12.033], [6.528, 4.483, 9.802], [3.548, 4.322, 8.582], [0.793, 0.213, 13.132], [1.014, 5.761, 5.712], [2.116, 8.765, 10.444], [3.152, 1.538, 14.57], [2.032, 4.522, 6.011], [3.549, 6.926, 11.84], [6.562, 9.442, 10.131], [0.21, 8.219, 6.217], [8.68, 2.236, 9.655], [8.786, 9.761, 7.06], [3.7, 5.425, 9.741], [6.623, 9.384, 8.484], [3.448, 2.837, 9.229], [7.683, 5.137, 8.89], [4.64, -0.095, 12.135], [4.848, 4.446, 7.612], [6.923, 8.059, 6.134], [3.56, 4.6, 5.359], [10.341, 5.922, 9.615], [5.005, 4.524, 11.952], [0.083, 6.417, 8.123], [1.636, 10.066, 9.61], [8.781, 2.547, 8.084], [7.243, 8.13, 10.853], [2.55, 4.436, 11.888], [2.585, 8.274, 11.908], [3.374, 9.456, 12.659], [0.452, 0.403, 5.956], [0.688, 2.73, 12.094], [10.4, 6.648, 6.513], [6.131, 1.59, 6.637], [0.607, 4.563, 10.104], [7.342, 5.623, 12.05], [1.228, 3.154, 5.562], [0.957, 4.23, 11.672], [7.602, 1.926, 7.196], [0.953, 1.858, 6.523], [0.243, 7.082, 10.643], [5.069, 4.354, 6.006], [8.767, 5.753, 9.892], [5.078, 9.612, 10.754], [4.224, 1.447, 11.955], [2.431, 1.623, 7.132], [10.278, 2.245, 7.577], [0.278, 1.152, 11.972], [8.007, 1.668, 11.013], [3.51, 1.493, 8.324], [5.62, 2.829, 5.685], [5.017, 1.381, 7.791], [7.515, 7.257, 12.238], [6.578, 4.375, 11.415], [8.871, 6.285, 6.027], [3.709, 5.403, 11.35], [0.81, 0.6, 10.537], [7.275, 6.494, 6.368], [7.126, 2.878, 11.725], [10.53, 6.947, 12.245], [2.263, 4.556, 7.623], [8.531, 4.134, 7.952], [7.236, 0.345, 10.572], [10.399, 9.663, 6.889], [6.222, 5.468, 5.613], [3.064, 0.186, 9.134], [1.292, 7.801, 12.818], [7.186, 9.444, 6.949], [10.102, 0.566, 17.949], [4.701, 10.018, 23.537], [0.464, 2.067, 15.328], [9.997, 7.554, 19.44], [9.937, 2.372, 21.536], [8.197, 7.578, 23.492], [8.203, 10.021, 23.54], [6.448, 3.619, 23.12], [6.392, 1.35, 19.118], [8.2, 0.961, 22.015], [4.282, 4.102, 19.86], [8.234, 1.15, 19.915], [4.699, 2.325, 23.487], [1.575, -0.077, 18.007], [4.703, 6.206, 22.014], [9.95, -0.158, 21.726], [5.616, 2.974, 17.927], [4.698, 4.769, 23.545], [1.042, 8.756, 19.085], [2.943, 2.365, 21.534], [1.204, 4.765, 23.549], [9.945, 7.619, 21.534], [6.452, -0.158, 21.722], [5.332, 7.526, 17.673], [1.253, 6.39, 19.901], [1.147, 3.518, 19.332], [3.077, 2.574, 19.352], [8.243, 6.405, 19.956], [0.876, 4.486, 16.317], [6.453, 8.871, 23.112], [6.446, 2.369, 21.532], [4.743, 5.09, 18.306], [8.198, 4.77, 23.549], [10.021, 2.059, 19.373], [3.207, 4.075, 14.553], [1.194, 2.323, 23.49], [9.947, 3.62, 23.124], [6.582, 7.651, 19.181], [6.452, 5.09, 21.73], [4.548, 1.201, 19.875], [8.2, 6.209, 22.02], [3.378, 9.35, 18.286], [4.741, 6.691, 19.893], [2.954, 8.868, 23.112], [1.204, 6.203, 22.017], [8.366, 10.026, 17.052], [2.459, 1.651, 17.542], [2.959, 7.614, 21.528], [8.193, 2.327, 23.492], [4.707, 7.576, 23.485], [9.952, 5.093, 21.737], [2.938, 7.728, 19.38], [4.7, 0.956, 22.012], [1.311, 5.092, 18.143], [6.532, 7.604, 13.426], [6.268, 9.781, 18.766], [1.364, 1.04, 19.852], [1.209, 7.574, 23.484], [7.364, 1.266, 17.202], [2.952, 5.087, 21.727], [9.951, 8.872, 23.117], [8.508, 8.496, 18.463], [9.083, 7.474, 12.673], [1.202, 10.014, 23.543], [4.303, 2.79, 13.516], [2.168, 2.983, 15.903], [8.999, 3.459, 18.46], [2.948, -0.161, 21.723], [1.199, 0.955, 22.017], [2.95, 3.619, 23.12], [9.415, 9.908, 15.46], [6.453, 7.618, 21.528], [3.132, 3.976, 17.553], [2.915, 6.376, 17.936], [9.966, 6.086, 18.027], [8.411, 5.125, 18.521], [5.828, 2.719, 14.692], [4.306, 8.791, 15.311], [5.108, 9.298, 17.2], [1.728, 9.994, 15.964], [2.658, 6.687, 15.156], [4.74, 0.549, 16.543], [5.995, 8.966, 14.466], [5.739, 10.363, 13.315], [9.155, 3.631, 15.435], [6.735, 5.631, 18.151], [6.81, 9.228, 16.07], [3.436, -0.093, 15.314], [5.871, 2.011, 16.34], [10.865, 0.291, 14.897]]}, "run_times": ["melt and quench of 2 cells with the learned potential PET-MAD, 64 runs (162 atoms): 3,101 to 7,456 s each on 4 vCPUs (AMD EPYC, Intel Xeon).", "r²SCAN relaxation, 126 runs (162 atoms): 112 to 1,014 s each on 16 vCPUs (AMD EPYC, Intel Xeon).", "HSE06 single point, 4 runs (162 atoms): 435 to 557 s each on 16 vCPUs (AMD EPYC)."]}